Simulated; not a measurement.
{"formula": "FePS3", "space_group": "C2/m", "property": "phonon spectrum", "method": {"name": "harmonic phonons by finite displacements in r²SCAN+rVV10", "program": "The DFT code for the forces and phonopy 4.13 for the interpolation, with our own scripts for the force constants and sums", "known_error": "Our tests against measurement had no spectrum whose electrons changed their state."}, "notes": ["Wavevectors q are in the reciprocal axes of the conventional cell. After ≡ comes the shortest equivalent one.", "The remaining notes are on the crystal's structure and ground state.", "r²SCAN's large moments can open a gap in a chalcogenide or pnictide of Fe, Co or Ni that is really a metal, as FeSe is, though a real gap may also be over twice as wide.", "r²SCAN+rVV10 can choose the wrong magnetic order, or give one to a crystal that really has none."], "caution": "Some of these results are doubtful; see the notes after them.", "values": {"has_imaginary_modes": null, "highest_frequency_cm-1": null, "mean_frequency_cm-1": null, "zero_point_energy_meV_per_atom": null, "vibrational_entropy_J_per_K_mol_atoms": null, "isochoric_heat_capacity_J_per_K_mol_atoms": null}, "structure": {"cell": {"a": 5.864, "b": 10.302, "c": 6.697, "beta": 107.3}, "sites": [["Fe", "4g", 0, 0.1762, 0], ["P", "4i", 0.4467, 0, 0.829], ["S", "4i", 0.239, 0, 0.2395], ["S", "8j", 0.2476, 0.3336, 0.2481]], "relaxed_in": "r²SCAN+rVV10", "starting_structure": "a measured one from the Crystallography Open Database"}, "measured": ["The measured highest Raman-active phonon that isn't an LO mode is 580 cm⁻¹, at room temperature, by Raman scattering, on a single crystal (Wright et al., Applied Physics Letters, 2024).", "A measured frequency includes anharmonicity, which a harmonic one leaves out, and a mode that the measurement doesn't see can lie higher."], "ground_state": {"method": "r²SCAN+rVV10", "program": "dft", "energy_above_hull_meV_per_atom": 6, "magnetic_order": "antiferromagnetic"}, "notes_on_the_results": {"notes": ["The spectrum isn't settled, since shifts of the atoms by about 0.003 Å changed the energy or the moments by more than harmonic forces allow.", "So the following numbers, which the forces give all the same, don't count as values. They may be far off, and show neither that the crystal is stable nor that it would distort. They were found by frozen waves at 6 distinct wavevectors, interpolated by phonopy from a superlattice that is at least 11 Å across. The lowest mode is 853i cm⁻¹ at the zone-boundary point q = (1, 0, 0) ≡ (0, 1, 0).", "At Γ the optical modes are at 803i, 69, 101, 116, 154, 160, 161, 163, 192, 197, 223, 223, 227, 230, 241, 248, 253, 275, 275, 283, 375, 454, 550, 557, 561, 569 and 606 cm⁻¹. No mode elsewhere is higher.", "On the zone's boundary, where a wave doubles the cell, the lowest mode at each point is 853i cm⁻¹ at q = (1, 0, 0) ≡ (0, 1, 0), 839i cm⁻¹ at q = (1, 0, 1/2) ≡ (0, 1, 1/2), 822i cm⁻¹ at q = (0, 0, 1/2), 78 cm⁻¹ at q = (1/2, 1/2, 0) and 81 cm⁻¹ at q = (1/2, 1/2, 1/2).", "With every imaginary mode, which is 12.4% of all, taken as a real one of the same size, the sums over the zone give a mean frequency of 286 cm⁻¹, a zero-point energy of 53.2 meV per atom, and at 298 K an entropy of 24.2 and a heat capacity of 20.8 J/(K·mol of atoms). The lowest gap in the spectrum runs from 467 to 547 cm⁻¹."]}, "run_times": {"this_property": ["r²SCAN+rVV10 single point, 77 runs (spin-polarised): from 22 s (20 atoms, 144 k-points) to 3.0 min (40 atoms, 72 k-points) on 16 vCPUs (AMD EPYC), summing to 2.5 h.", "PBEsol+U single point, 6 runs (20 atoms, spin-polarised): from 9 s to 36 s (both of those: 30 k-points) on 4 vCPUs (AMD EPYC), summing to 2.5 min.", "PBEsol+U search for the lowest filling of the orbitals, 3 runs (20 atoms, 9 k-points, spin-polarised, light settings): 38 to 71 s each on 4 vCPUs (AMD EPYC), summing to 2.9 min.", "PBEsol+U relaxation, 4 runs (20 atoms, spin-polarised): from 13 s (30 k-points, 2 steps) to 60 s (30 k-points, 9 steps) on 16 vCPUs, summing to 2.5 min.", "PBEsol+U single point with band energies, 3 runs (20 atoms, 120 k-points, spin-polarised): from 32 s (bands at 30 k-points) to 56 s (bands at 82 k-points) on 16 vCPUs (AMD EPYC), summing to 2.1 min.", "PBEsol+U DFPT permittivity and Born charges with their ground state (20 atoms, 45 k-points, 504-point k-mesh for the field's response in a reduced basis, spin-polarised): 6.3 min on 32 vCPUs (AMD EPYC).", "phonopy, phonon spectrum and thermal properties from given force constants (10 atoms): 3 s on 4 vCPUs (Intel Xeon).", "Together these used 44 vCPU-hours."]}}